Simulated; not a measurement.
{"series": "Core levels after a step on amorphous HfO₂ with 6.7 OH per nm²: AlL₃ binds at O–H and loses L as HL", "what_changes": "the ligand L", "about": "These values are gathered from the members' own records, and the series may have further members that aren't given here. A pair of members is compared in the methods that have both. The methods disagree on it if two put it in opposite orders, each by more than any stated margin, and it's otherwise too close to tell if one is within that margin. Signs are counted likewise. A percentage is null where the mean size is within the margin. Agreement between methods doesn't show that they're right.", "quantities": [{"quantity": "Al 2p3/2 binding energy from the clean face's vacuum level, in eV", "methods_and_checks": ["Plane-wave PAW DFT in VASP 6.6.1, as the difference of total energies with and without a core hole, corrected on a surface for the hole's periodic images. Each functional takes the same structure, which r²SCAN+rVV10 in our DFT code relaxed, mostly from a learned potential's proposal. Each element's binding energies are tied to one measured line, so the functionals' agreement on their size shows little, and it's their changes between members that test them. The runs have a frozen core, and on our test molecules r²SCAN's 2p shifts of Al, Si, P and S were on average 6 to 7% larger than all-electron PySCF's, by up to 0.6 eV, and some metals' were off by as large a share or more. A small shift whose initial- and final-state parts nearly cancel can be off by a larger one. A member with unlike atoms of an element gives the sort that its note names. Unless the quantity names an element, that atom can be of another element from one member to the next, as the one that binds comes first. Outside metals each face has its own zero, its vacuum level, so a change of binding energy between faces includes that of their potentials, and spectra wouldn't show it as it stands. Members can differ in their site and coverage, and their own records have the known errors."], "members": [{"member": "Cl (monomer)", "note": "2p3/2 of Al in AlCl2, bonded to 2 Cl, and to 2 O of the surface; its sort is unchecked against measurements", "r²SCAN": 78.78, "HSE06": 78.75, "PBEsol": 78.57}, {"member": "Et (monomer)", "note": "2p3/2 of Al in C4H10Al, bonded to 2 C, and to 2 O of the surface; its sort is unchecked against measurements", "r²SCAN": 77.03, "HSE06": 76.99, "PBEsol": 76.91}], "agreement": {"margin": 0.1, "all methods": {"on_each_member's_sign": {"agree": 2, "disagree": 0}, "on_each_pair's_order": {"agree": 1, "disagree": 0}}, "HSE06 against r²SCAN": {"on_each_member's_sign": {"agree": 2, "disagree": 0}, "on_each_pair's_order": {"agree": 1, "disagree": 0}, "mean_difference": -0.035, "mean_absolute_difference_as_percent_of_the_mean_size": 0.0, "mean_absolute_difference_in_changes_between_members_as_percent_of_their_mean_size": 0.6}, "PBEsol against r²SCAN": {"on_each_member's_sign": {"agree": 2, "disagree": 0}, "on_each_pair's_order": {"agree": 1, "disagree": 0}, "mean_difference": -0.165, "mean_absolute_difference_as_percent_of_the_mean_size": 0.2, "mean_absolute_difference_in_changes_between_members_as_percent_of_their_mean_size": 5.1}}}, {"quantity": "shift from the substrate's own line, of a surface atom that the species has changed, in eV", "methods_and_checks": ["Plane-wave PAW DFT in VASP 6.6.1, as the difference of total energies with and without a core hole, corrected on a surface for the hole's periodic images. Each functional takes the same structure, which r²SCAN+rVV10 in our DFT code relaxed, mostly from a learned potential's proposal. Each element's binding energies are tied to one measured line, so the functionals' agreement on their size shows little, and it's their changes between members that test them. The runs have a frozen core, and on our test molecules r²SCAN's 2p shifts of Al, Si, P and S were on average 6 to 7% larger than all-electron PySCF's, by up to 0.6 eV, and some metals' were off by as large a share or more. A small shift whose initial- and final-state parts nearly cancel can be off by a larger one. A member with unlike atoms of an element gives the sort that its note names. Unless the quantity names an element, that atom can be of another element from one member to the next, as the one that binds comes first. Outside metals each face has its own zero, its vacuum level, so a change of binding energy between faces includes that of their potentials, and spectra wouldn't show it as it stands. Members can differ in their site and coverage, and their own records have the known errors."], "members": [{"member": "Cl (monomer)", "note": "1s of surface O bonded to Hf, and to Al of the species; its sort is unchecked against measurements", "r²SCAN": -0.2, "HSE06": -0.24, "PBEsol": -0.25}, {"member": "Et (monomer)", "note": "1s of surface O bonded to 2 Hf, and to Al of the species; its sort is unchecked against measurements", "r²SCAN": 0.43, "HSE06": 0.41, "PBEsol": 0.34}], "agreement": {"margin": 0.1, "all methods": {"on_each_member's_sign": {"agree": 2, "disagree": 0}, "on_each_pair's_order": {"agree": 1, "disagree": 0}}, "HSE06 against r²SCAN": {"on_each_member's_sign": {"agree": 2, "disagree": 0}, "on_each_pair's_order": {"agree": 1, "disagree": 0}, "mean_difference": -0.03, "mean_absolute_difference_as_percent_of_the_mean_size": 9.5, "mean_absolute_difference_in_changes_between_members_as_percent_of_their_mean_size": 3.2}, "PBEsol against r²SCAN": {"on_each_member's_sign": {"agree": 2, "disagree": 0}, "on_each_pair's_order": {"agree": 1, "disagree": 0}, "mean_difference": -0.07, "mean_absolute_difference_as_percent_of_the_mean_size": 22.2, "mean_absolute_difference_in_changes_between_members_as_percent_of_their_mean_size": 6.3}}}]}